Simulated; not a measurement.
{"formula": "Ca2Rh3CuSb4", "space_group": "P-4m2", "property": "optical response and colour of a metal", "method": {"name": "r²SCAN", "program": "dft", "known_error": "In our tests on 21 metals, its reflectance near 633 nm missed the measured one by 4 percentage points in the median, but by 19 to 28 in copper, TiN and AuAl₂, and in an earlier test by 38 in VN."}, "notes": ["The spectrum is that of independent particles, without local fields or spin–orbit coupling. The free electrons' damping isn't calculated, but taken as 0.1 eV. The transitions between bands are smeared by 0.1 eV, and their lifetimes, which would smooth peaks and dips, are left out.", "A reflectance is a flat surface's at normal incidence, and the colour is that of its mirror reflection in daylight. They and ε are means over polarisations. The film is free-standing and has that mean ε, and the sunlight is AM1.5G. The sphere is far smaller than the wavelength, and a value for a range is a mean over photon energy.", "The lowest plasmon is taken as the first energy at which ε₁ rises through zero with an ε₂ under 2, or under 5 if that zero is sharp. The strongest peak of energy loss can lie far higher. Over 8 eV ε₁ often grazes zero, so the plasmon can be many eV wide, and another zero could have counted. Its energy hasn't been tested against measurement."], "structure": {"cell": {"a": 4.518, "c": 10.487}, "sites": [["Ca", "2g", 0, 0.5, 0.2419], ["Rh", "1a", 0, 0, 0], ["Rh", "2g", 0, 0.5, 0.6238], ["Cu", "1b", 0.5, 0.5, 0], ["Sb", "1c", 0.5, 0.5, 0.5], ["Sb", "1d", 0, 0, 0.5], ["Sb", "2g", 0, 0.5, 0.8707]], "relaxed_in": "r²SCAN", "starting_structure": "a calculated one from the Alexandria database"}, "values": {"unscreened_plasma_energy_of_free_electrons_eV": 4.49, "least_unscreened_plasma_energy_over_polarisations_eV": 3.47, "polarisation_of_plasmon_and_onset": "across c", "lowest_plasmon_eV": 15.2, "interband_onset_eV": null, "reflectance_percent": {"450 nm": 31, "550 nm": 45, "633 nm": 53, "650 nm": 55}, "permittivity_at_633_nm": {"ε1": -4.3, "ε2": 8.4}, "interband_ε2": {"0.5 eV": 59, "0.75 eV": 37, "1 eV": 24, "1.25 eV": 19, "1.5 eV": 14, "2 eV": 8.0, "3 eV": 6.7, "5 eV": 8.0}, "plasmonic_quality_−ε1/ε2_at_633_nm": 0.51, "colour_CIELAB": {"L*": 72, "a*": 3, "b*": 16, "C*": 17}, "sunlight_absorbed_by_an_opaque_piece_percent": 42, "daylight_through_a_10_nm_film_percent": 49, "width_of_hyperbolic_range_eV": 0.0, "absorption_of_a_small_sphere_in_water_um2_per_um3": {"400 to 700 nm": 28, "700 to 1350 nm": 7.4}, "mean_interband_ε2_from_800_to_2500_nm": 28}, "ground_state": {"method": "r²SCAN", "program": "dft", "energy_above_hull_meV_per_atom": 89, "magnetic_order": "none"}, "notes_on_the_results": {"notes": ["The free electrons' plasma energy is 4.49 eV (4.9 across c and 3.5 along c). The plasmon is given for light polarised across c, where the crystal conducts best. That polarisation's ε₁ first rises through zero at 2.39 eV, but with an ε₂ of 6.8 that is too damped to count as a plasmon. The lowest zero that is sharp, or has little loss, is the plasmon at 15.20 eV.", "Up to 8 eV, the mean ε₂ of the transitions between bands has a local peak of 9.0 at 5.5 eV. For light polarised across c, the ε₂ of the transitions between bands is already over 1 at 0.3 eV, the lowest energy that is looked at, so no onset is given. A clear window, in which it stays under 1 just above the plasmon, is looked for only where the plasmon lies under 5 eV.", "At 633 nm, by axis, ε is −2.7 + 8.2i across c and −7.5 + 8.7i along c. Depending on the polarisation, it reflects 47% across c and 63% along c, a contrast of 16 points.", "Between 0.5 and 5 eV, a small sphere of it in water absorbs with its most prominent peak at 2.36 eV, where its cross-section for each volume is 34 μm² per μm³ and ε is −2.6 + 5.9i for the polarisation that absorbs most. By 5 eV that cross-section has risen further, to 47. The sphere's plasmon needs ε₁ near −3.5 and a small ε₂.", "From 5.59 eV to 6.90 eV, ε₁ is negative for one polarisation and positive for another, and that is the widest of several such stretches. But to count as hyperbolic it has to be larger in size than ε₂ in both, and no such range is 0.05 eV wide. Within that stretch it comes nearest at 6.44 eV, where ε is −1.3 + 6.8i across c and 1.3 + 6.5i along c."]}, "run_times": {"this_property": ["r²SCAN single point with independent-particle optics (10 atoms, 294 k-points, 147-point k-mesh for the optics, 164 bands, k·p interpolation between the k-points): 2.4 min on 4 vCPUs (AMD EPYC)."]}}